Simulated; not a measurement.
{"formula": "Mg4IrGe", "space_group": "C2/c", "property": "electric field gradients and quadrupole couplings", "method": {"name": "r²SCAN", "program": "dft", "known_error": "These runs use's own PAW data, which differ from the ground state's."}, "notes": ["The gradients are for atoms at rest. Vzz is the tensor's principal value of largest size. A coupling is the size of eQVzz/h, for the isotope's tabulated quadrupole moment Q (Stone, IAEA, INDC(NDS)-0833, 2021). A site's number counts its element's sites in the structure's order.", "Spin–orbit coupling is left out, which can move the gradients at and beside Ir. In our tests it moved some heavy elements' by next to nothing, and Bi's in Bi₂Se₃ by over half."], "caution": "Some of these results are doubtful; see the notes after them.", "structure": {"cell": {"a": 8.4, "b": 12.176, "c": 5.587, "beta": 120.22}, "sites": [["Mg", "8f", 0.1198, 0.1723, 0.0766], ["Mg", "8f", 0.2037, 0.4441, 0.2746], ["Ir", "4e", 0, 0.009, 0.25], ["Ge", "4e", 0, 0.6404, 0.25]], "relaxed_in": "r²SCAN", "starting_structure": "a guess, made by putting other elements into a known structure and scaling its cell"}, "values": {"sites": {"Mg1": {"Vzz_1e21_V_per_m2": -2.27, "asymmetry": 0.22, "isotope": "25Mg", "quadrupole_coupling_size_MHz": 10.9, "highest_NQR_line_MHz": 3.25}, "Mg2": {"Vzz_1e21_V_per_m2": -2.03, "asymmetry": 0.77, "isotope": "25Mg", "quadrupole_coupling_size_MHz": 9.78, "highest_NQR_line_MHz": 2.69}, "Ir": {"Vzz_1e21_V_per_m2": -45.4, "asymmetry": 0.09, "Vzz_axis": "along c (towards a neighbouring Ir)", "isotope": "191Ir", "quadrupole_coupling_size_MHz": 896, "highest_NQR_line_MHz": 448}, "Ge": {"Vzz_1e21_V_per_m2": 6.42, "asymmetry": 0.14, "isotope": "73Ge", "quadrupole_coupling_size_MHz": 30.4, "highest_NQR_line_MHz": 5.06}}}, "ground_state": {"method": "r²SCAN", "program": "dft", "energy_above_hull_meV_per_atom": 146, "magnetic_order": "none", "kind_of_order_is_decided_in_this_method": false}, "notes_on_the_results": {"notes": ["By Löwdin's projections in the DFT code, Ir's d orbitals hold 8.73 electrons, and dxy + dx²−y² − (dxz + dyz)/2 − dz² is +0.25, with z along the axis of Vzz. These counts move charge from anions to cations, so they compare only between sites with like neighbours, and to about 0.03 electron. A positive imbalance makes Vzz more positive, but uneven p orbitals, which aren't counted, often outweigh it.", "The gradient at Ir is less sure than the known error says.", "At Mg1, Mg2 and Ge, a coarser mesh of k-points may change the gradient by up to a quarter, or by 0.04 × 10²¹ V/m² where it is small."]}, "run_times": {"this_property": ["r²SCAN single point with electric field gradients (12 atoms, 780 k-points): 3.9 min on 4 vCPUs (Intel Xeon).", "r²SCAN single point with electric field gradients on a coarser k-mesh as a check (12 atoms, 360 k-points): 34 s on 4 vCPUs (Intel Xeon).", "r²SCAN single point (12 atoms, 360 k-points): 19 s on 16 vCPUs (AMD EPYC).", "Together these used 23 vCPU-minutes."]}}